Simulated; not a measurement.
{"formula": "CrHf3S8", "space_group": "R-3m", "property": "Bader charges", "method": {"name": "r²SCAN+rVV10, with Bader's analysis of the density", "program": "our DFT code", "known_error": "In our tests on over 100 crystals, our DFT code's and VASP's mean charges of an element differed by 0.01 e in the median, and by about 0.3 e at most, in perchlorates, where our DFT code's match a calculation with all the electrons."}, "notes": ["Sites are numbered by element in the order of the structure's list, and are given only where an element's atoms differ by 0.05 e or more.", "A Bader charge is not an oxidation state: in a salt it's usually smaller, and in an alloy it also counts how the atoms share the space.", "Our own script averages the atoms' charges, and gives any maximum of the density on a bond between two like atoms of a non-metal or metalloid to those atoms.", "Electrons between the atoms, as in an electride, count as an atom's unless the density has a maximum there.", "The values leave out spin–orbit coupling.", "The remaining notes are on the crystal's structure and ground state.", "Without a U, r²SCAN+rVV10 can turn an insulating sulfide or selenide with moments into a metal, as r²SCAN did GaV₄S₈ in our tests, though most such metals had no gap in HSE06 either.", "r²SCAN+rVV10 can give a metal moments that are too large, or that the real one lacks, and can choose the wrong order."], "caution": "The crystal's structure or ground state is in some doubt; see the notes after the results.", "structure": {"cell": {"a": 7.136, "c": 17.612}, "sites": [["Cr", "3a", 0, 0, 0], ["Hf", "9e", 0.5, 0, 0], ["S", "6c", 0, 0, 0.25], ["S", "18h", 0.1605, 0.8395, 0.08]], "relaxed_in": "r²SCAN+rVV10", "starting_structure": "a calculated one from the Alexandria database"}, "values": {"mean_charges_e": {"Cr": 1.42, "Hf": 2.22, "S": -1.01}, "charges_of_unlike_sites_e": {"S1": -1.06, "S2": -0.99}, "mean_basin_volumes_Å3": {"Cr": 9.7, "Hf": 11.9, "S": 26.7}}, "ground_state": {"method": "r²SCAN+rVV10", "program": "our DFT code", "energy_above_hull_meV_per_atom": 92, "magnetic_order": "antiferromagnetic", "kind_of_order_is_decided_in_this_method": false}, "notes_on_the_results": {"notes": ["The remaining notes are on the crystal's structure and ground state.", "The magnetic order is undecided, since the lowest states are too close to rank with confidence.", "The ground state's Fermi level lies about 0.3 eV below a gap of about 1.3 eV, with 2 holes between them for every 24 atoms."]}, "run_times": {"this_property": ["Our DFT code, r²SCAN+rVV10 single point with Bader charges (24 atoms, 196 k-points, spin-polarised): 65 s on 16 vCPUs (AMD EPYC)."]}}